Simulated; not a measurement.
{"material": "Mo(110) on ScB₂(10−11) (aluminium diboride structure)", "family": "metal films on borides", "design": {"metal": "Mo(110)", "substrate": "ScB2(10-11)"}, "interface": "Mo(110) on ScB₂(10−11) (aluminium diboride structure)", "metal_structure": "bcc", "model": "A clean film on a clean face, at 0 K. It is strained to a common cell with at least six of its atoms to a layer, and never to a smaller one or a multiple of that, even where the two lattices match, so it usually meets the face at many different sites. The work of adhesion is the work to part them, or twice the metal's surface energy if that is less. The contact angle follows from it by the Young–Dupré equation.", "method": "r²SCAN+rVV10 with PAW at 450 eV, in the DFT code. The learned potential PET-MAD searched for the face's reconstruction and the film's placing, and DFT relaxed the lowest that it found, with the ceramic's lower half held and the film's outer layers rigid. There is no dipole correction. Each material's crystal and surface energy, and an insulator's band edges, were calculated once beforehand, and aren't among this design's timed runs.", "check_against_measurements": {"summary": "The work of adhesion was compared with published wetting, mostly read at second hand (Samsonov 1973, Passerone 2006 and 2007, and others). Nearly all is of liquid drops, whose works were divided by 0.78, the median ratio of the liquids' measured tensions to the calculated surface energies. On 18 pairs, changes were 1.21 J/m² off, against 1.36 for predicting none. All 18 were calculated to wet fully, though 13 were measured at over 90°, perhaps on oxidised faces. Each value is then twice the metal's surface energy, whatever the substrate. With one disputed pair, Cu on TiB₂, the method is no better than predicting no change. The height is unchecked. Those pairs are all on TiB₂, ZrB₂ and HfB₂, so the other borides are unchecked, as are films of Sb, Bi and compounds.", "properties": {"work of adhesion": {"bar": "missed, with an error in a change of 1.21 J/m² where at most 0.45 was allowed, and 55% of signs right where 80% were needed", "least_change_taken_as_resolved": "1.3 J/m²"}}}, "work_of_adhesion_J_per_m2": 3.93, "work_to_part_J_per_m2": 3.93, "work_to_part_before_sides_relax_J_per_m2": 4.75, "work_to_part_by_PET_MAD_J_per_m2": 3.63, "contact_angle_degrees": 81, "metal_surface_energy_J_per_m2": 3.37, "ceramic_surface_energy_mean_of_both_faces_J_per_m2": 2.68, "first_layer_above_highest_ceramic_atom_angstrom": 1.82, "first_layer_to_nearest_ceramic_atom": {"Mo–B": {"least_angstrom": 2.15, "mean_angstrom": 2.48}, "Mo–Sc": {"least_angstrom": 2.63, "mean_angstrom": 2.87}}, "in_the_top_angstrom_of_a_cell_of_the_bare_face": "2 B and 1 Sc", "area_angstrom2": 83.7, "film_principal_strains": [0.0001, -0.0013], "angle_as_laid_between_film_shortest_in_plane_bond_and_face_shortest_repeat_degrees": 15.8, "k_mesh": [3, 3, 1], "crystals": ["ScB₂ is indexed in P6/mmm, with a = 3.139 Å, c = 3.518 Å, as DFT relaxed it. It started from the Crystallography Open Database's entry 1510831, which PET-MAD relaxed first."], "structure_relaxed_by_PET_MAD": {"cell_angstrom": [[3.136, -8.881, 0.0], [7.34, 5.921, 0.0], [0.0, 0.0, 26.627]], "elements": ["B", "B", "B", "B", "B", "B", "Sc", "Sc", "Sc", "Sc", "Sc", "Sc", "B", "B", "B", "B", "B", "B", "B", "B", "B", "B", "B", "B", "Sc", "Sc", "Sc", "Sc", "Sc", "Sc", "B", "B", "B", "B", "B", "B", "B", "B", "B", "B", "B", "B", "Sc", "Sc", "Sc", "Sc", "Sc", "Sc", "B", "B", "B", "B", "B", "B", "B", "B", "B", "B", "B", "B", "Sc", "Sc", "Sc", "Sc", "Sc", "Sc", "B", "B", "B", "B", "B", "B", "Mo", "Mo", "Mo", "Mo", "Mo", "Mo", "Mo", "Mo", "Mo", "Mo", "Mo", "Mo", "Mo", "Mo", "Mo", "Mo", "Mo", "Mo", "Mo", "Mo", "Mo", "Mo", "Mo", "Mo", "Mo", "Mo", "Mo", "Mo", "Mo", "Mo", "Mo", "Mo", "Mo", "Mo", "Mo", "Mo", "Mo", "Mo", "Mo", "Mo", "Mo", "Mo", "Mo", "Mo", "Mo", "Mo", "Mo", "Mo"], "positions_angstrom": [[5.439, 0.257, 5.5], [1.769, -2.703, 5.5], [4.393, 3.217, 5.5], [0.724, 0.257, 5.5], [6.484, -2.703, 5.5], [2.814, -5.664, 5.5], [7.848, 1.108, 5.573], [4.179, -1.853, 5.573], [6.803, 4.068, 5.573], [3.134, 1.108, 5.573], [8.894, -1.853, 5.573], [5.224, -4.813, 5.573], [5.46, 1.929, 5.987], [1.791, -1.031, 5.987], [7.551, -3.991, 5.987], [3.881, -6.952, 5.987], [6.506, -1.031, 5.987], [2.836, -3.991, 5.987], [6.576, 2.323, 7.416], [2.906, -0.637, 7.416], [8.667, -3.598, 7.416], [4.997, -6.558, 7.416], [7.622, -0.637, 7.416], [3.952, -3.598, 7.416], [5.23, 0.182, 7.844], [1.56, -2.778, 7.844], [4.184, 3.142, 7.844], [0.515, 0.182, 7.844], [6.275, -2.778, 7.844], [2.605, -5.739, 7.844], [7.583, 1.013, 8.146], [3.914, -1.948, 8.146], [6.538, 3.973, 8.146], [2.868, 1.013, 8.146], [8.629, -1.948, 8.146], [4.959, -4.908, 8.146], [8.611, 1.369, 9.59], [4.945, -1.58, 9.625], [7.564, 4.33, 9.571], [3.9, 1.38, 9.602], [9.65, -1.59, 9.576], [5.984, -4.534, 9.625], [6.247, 2.22, 9.943], [2.571, -0.772, 9.974], [8.31, -3.684, 9.952], [4.68, -6.701, 9.956], [7.278, -0.741, 9.995], [3.621, -3.73, 9.945], [4.924, 0.092, 10.348], [1.248, -2.916, 10.302], [3.871, 3.047, 10.334], [0.205, 0.068, 10.28], [5.947, -2.868, 10.372], [2.305, -5.874, 10.302], [5.97, 0.538, 11.814], [2.282, -2.582, 11.825], [4.95, 3.489, 11.749], [1.22, 0.374, 11.761], [6.978, -2.472, 11.956], [3.383, -5.543, 11.743], [8.368, 1.28, 12.073], [4.596, -1.679, 12.096], [7.249, 4.284, 11.972], [3.629, 1.256, 12.078], [9.382, -1.628, 12.026], [5.676, -4.716, 12.111], [5.995, 2.229, 12.422], [2.196, -0.92, 12.496], [8.004, -3.785, 12.462], [4.402, -6.914, 12.486], [6.966, -0.753, 12.661], [3.372, -3.902, 12.285], [5.755, -1.638, 14.578], [8.788, -7.962, 14.228], [8.433, -5.204, 14.209], [8.301, -2.438, 14.381], [8.144, 0.26, 14.564], [11.079, -5.804, 14.412], [11.147, -2.906, 14.183], [10.723, -0.16, 14.321], [10.568, 2.487, 14.386], [13.622, -3.709, 14.548], [5.996, -6.922, 14.585], [5.873, -4.218, 14.694], [4.467, -2.529, 16.743], [7.483, -8.704, 16.689], [7.345, -6.038, 16.658], [7.175, -3.337, 16.667], [6.958, -0.603, 16.679], [9.904, -6.737, 16.604], [9.763, -4.034, 16.562], [9.605, -1.36, 16.619], [9.386, 1.414, 16.681], [12.319, -4.737, 16.641], [12.15, -2.015, 16.629], [11.964, 0.696, 16.679], [5.717, -1.566, 18.904], [8.68, -7.734, 18.904], [8.508, -5.02, 18.904], [8.336, -2.306, 18.904], [8.164, 0.407, 18.904], [11.127, -5.76, 18.904], [10.955, -3.046, 18.904], [10.782, -0.333, 18.904], [10.61, 2.381, 18.904], [13.574, -3.786, 18.904], [6.062, -6.993, 18.904], [5.89, -4.28, 18.904], [4.494, -2.553, 21.127], [7.457, -8.72, 21.127], [7.285, -6.007, 21.127], [7.113, -3.293, 21.127], [6.94, -0.579, 21.127], [9.904, -6.747, 21.127], [9.732, -4.033, 21.127], [9.559, -1.319, 21.127], [9.387, 1.394, 21.127], [12.35, -4.773, 21.127], [12.178, -2.06, 21.127], [12.006, 0.654, 21.127]]}, "structure_relaxed_by_DFT": {"cell_angstrom": [[3.136, -8.881, 0.0], [7.34, 5.921, 0.0], [0.0, 0.0, 26.627]], "elements": ["B", "B", "B", "B", "B", "B", "Sc", "Sc", "Sc", "Sc", "Sc", "Sc", "B", "B", "B", "B", "B", "B", "B", "B", "B", "B", "B", "B", "Sc", "Sc", "Sc", "Sc", "Sc", "Sc", "B", "B", "B", "B", "B", "B", "B", "B", "B", "B", "B", "B", "Sc", "Sc", "Sc", "Sc", "Sc", "Sc", "B", "B", "B", "B", "B", "B", "B", "B", "B", "B", "B", "B", "Sc", "Sc", "Sc", "Sc", "Sc", "Sc", "B", "B", "B", "B", "B", "B", "Mo", "Mo", "Mo", "Mo", "Mo", "Mo", "Mo", "Mo", "Mo", "Mo", "Mo", "Mo", "Mo", "Mo", "Mo", "Mo", "Mo", "Mo", "Mo", "Mo", "Mo", "Mo", "Mo", "Mo", "Mo", "Mo", "Mo", "Mo", "Mo", "Mo", "Mo", "Mo", "Mo", "Mo", "Mo", "Mo", "Mo", "Mo", "Mo", "Mo", "Mo", "Mo", "Mo", "Mo", "Mo", "Mo", "Mo", "Mo"], "positions_angstrom": [[5.439, 0.257, 5.5], [1.769, -2.703, 5.5], [4.393, 3.217, 5.5], [0.724, 0.257, 5.5], [6.484, -2.703, 5.5], [2.814, -5.664, 5.5], [7.848, 1.108, 5.573], [4.179, -1.853, 5.573], [6.803, 4.068, 5.573], [3.134, 1.108, 5.573], [8.894, -1.853, 5.573], [5.224, -4.813, 5.573], [5.46, 1.929, 5.987], [1.791, -1.031, 5.987], [7.551, -3.991, 5.987], [3.881, -6.952, 5.987], [6.506, -1.031, 5.987], [2.836, -3.991, 5.987], [6.576, 2.323, 7.416], [2.906, -0.637, 7.416], [8.667, -3.598, 7.416], [4.997, -6.558, 7.416], [7.622, -0.637, 7.416], [3.952, -3.598, 7.416], [5.23, 0.182, 7.844], [1.56, -2.778, 7.844], [4.184, 3.142, 7.844], [0.515, 0.182, 7.844], [6.275, -2.778, 7.844], [2.605, -5.739, 7.844], [7.583, 1.013, 8.146], [3.914, -1.948, 8.146], [6.538, 3.973, 8.146], [2.868, 1.013, 8.146], [8.629, -1.948, 8.146], [4.959, -4.908, 8.146], [8.618, 1.372, 9.584], [4.952, -1.571, 9.608], [7.575, 4.337, 9.566], [3.911, 1.386, 9.591], [9.655, -1.588, 9.57], [5.999, -4.531, 9.608], [6.263, 2.221, 9.937], [2.584, -0.762, 9.944], [8.336, -3.689, 9.933], [4.689, -6.689, 9.943], [7.292, -0.739, 9.98], [3.639, -3.719, 9.914], [4.941, 0.099, 10.33], [1.268, -2.898, 10.289], [3.895, 3.055, 10.322], [0.213, 0.077, 10.276], [5.97, -2.863, 10.347], [2.315, -5.862, 10.298], [5.996, 0.531, 11.79], [2.327, -2.546, 11.77], [4.985, 3.487, 11.732], [1.25, 0.406, 11.728], [7.016, -2.463, 11.863], [3.403, -5.518, 11.725], [8.394, 1.29, 12.067], [4.644, -1.666, 12.091], [7.308, 4.289, 11.989], [3.667, 1.285, 12.058], [9.425, -1.626, 12.04], [5.711, -4.675, 12.095], [6.04, 2.231, 12.444], [2.25, -0.869, 12.414], [8.045, -3.78, 12.412], [4.425, -6.879, 12.466], [6.996, -0.774, 12.605], [3.392, -3.865, 12.238], [5.774, -1.7, 14.568], [8.75, -8.012, 14.253], [8.393, -5.22, 14.204], [8.318, -2.525, 14.385], [8.147, 0.169, 14.541], [11.0, -5.904, 14.416], [11.099, -2.982, 14.262], [10.711, -0.259, 14.375], [10.532, 2.401, 14.347], [13.598, -3.792, 14.487], [5.974, -6.961, 14.541], [5.862, -4.292, 14.688], [4.448, -2.586, 16.718], [7.467, -8.77, 16.655], [7.323, -6.102, 16.651], [7.153, -3.392, 16.659], [6.94, -0.664, 16.676], [9.886, -6.803, 16.599], [9.742, -4.1, 16.587], [9.578, -1.401, 16.633], [9.368, 1.357, 16.681], [12.323, -4.815, 16.637], [12.151, -2.104, 16.625], [11.956, 0.627, 16.672], [5.71, -1.626, 18.876], [8.674, -7.793, 18.876], [8.502, -5.08, 18.876], [8.329, -2.366, 18.876], [8.157, 0.348, 18.876], [11.12, -5.82, 18.876], [10.948, -3.106, 18.876], [10.776, -0.392, 18.876], [10.604, 2.321, 18.876], [13.567, -3.846, 18.876], [6.055, -7.053, 18.876], [5.883, -4.34, 18.876], [4.487, -2.613, 21.098], [7.45, -8.78, 21.098], [7.278, -6.066, 21.098], [7.106, -3.353, 21.098], [6.934, -0.639, 21.098], [9.897, -6.806, 21.098], [9.725, -4.093, 21.098], [9.552, -1.379, 21.098], [9.38, 1.334, 21.098], [12.344, -4.833, 21.098], [12.171, -2.119, 21.098], [11.999, 0.594, 21.098]]}, "notes_on_the_results": {"warnings": ["The ceramic's highest atom, from which the height is taken, is one B that stands 0.37 Å higher than the top of the bare face. It needn't have risen alone."]}, "run_times": ["search of a film's placings with PET-MAD (120 atoms): 71 s on 16 vCPUs (AMD EPYC).", "r²SCAN+rVV10 relaxation of a slab, 5 runs (48 to 120 atoms): 47 to 348 s each on 16 vCPUs (Intel Xeon)."]}